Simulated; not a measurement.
{"formula": "K8HI4Cl3", "space_group": "R-3m", "property": "Bader charges", "method": {"name": "r²SCAN+rVV10, with Bader's analysis of the density", "program": "our DFT code", "known_error": "In our tests on over 100 crystals, our DFT code's and VASP's mean charges of an element differed by 0.01 e in the median, and by about 0.3 e at most, in perchlorates, where our DFT code's match a calculation with all the electrons."}, "notes": ["A Bader charge is not an oxidation state: in a salt it's usually smaller, and in an alloy it also counts how the atoms share the space.", "Our own script averages the atoms' charges, and gives any maximum of the density on a bond between two like atoms of a non-metal or metalloid to those atoms.", "The values leave out spin–orbit coupling.", "The remaining notes are on the crystal's structure and ground state.", "The gap in r²SCAN+rVV10 is typically 20 to 30% too narrow, by our tests."], "structure": {"cell": {"a": 9.277, "c": 22.912}, "sites": [["K", "6c", 0, 0, 0.2604], ["K", "18h", 0.1633, 0.8367, 0.0717], ["H", "3a", 0, 0, 0], ["I", "3b", 0, 0, 0.5], ["I", "9d", 0.5, 0, 0.5], ["Cl", "9e", 0.5, 0, 0]], "relaxed_in": "r²SCAN+rVV10", "starting_structure": "a calculated one from the Alexandria database"}, "values": {"mean_charges_e": {"K": 0.83, "H": -0.8, "I": -0.81, "Cl": -0.86}, "mean_basin_volumes_Å3": {"K": 22.8, "H": 29.2, "I": 58.4, "Cl": 40.9}}, "ground_state": {"method": "r²SCAN+rVV10", "program": "our DFT code", "energy_above_hull_meV_per_atom": 31, "magnetic_order": "none"}, "run_times": {"this_property": ["Our DFT code, r²SCAN+rVV10 single point with Bader charges (16 atoms, 4×4×4 k-mesh): 46 s on 4 vCPUs (Intel Xeon)."]}}